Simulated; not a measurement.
{"formula": "Na2CuP", "space_group": "Cmcm", "property": "spin–orbit splittings at the band edges", "method": {"name": "r²SCAN with spin–orbit coupling", "program": "dft", "known_error": "In our tests on 11 semiconductors with no atom heavier than tellurium, r²SCAN's split-off energies were typically 5% under the measured ones (in Carrier and Wei, arXiv:cond-mat/0403409), while its gaps are usually too narrow, and its spin splittings have had only one test against measurement (Sakano et al., arXiv:1205.3005)."}, "notes": ["The bands, and so the gap, were made self-consistent with spin–orbit coupling, with no atom moved.", "The crystal has an inversion, which with time reversal keeps every level twofold, so no band's spins are split.", "Coordinates of k are in the reciprocal axes of the conventional cell."], "values": {"r²SCAN_gap_without_the_coupling_eV": 0.82, "r²SCAN_gap_with_the_coupling_eV": 0.82, "valence_top_at": "zone-boundary point k = (1, 0, 0)", "conduction_bottom_at": "Γ", "valence_spin_splitting_meV": 0, "valence_spin_splitting_coefficient_α_eV_Å": 0, "conduction_spin_splitting_meV": 0, "conduction_spin_splitting_coefficient_α_eV_Å": 0}, "structure": {"cell": {"a": 8.632, "b": 6.928, "c": 5.186}, "sites": [["Na", "8g", 0.1728, 0.3573, 0.25], ["Cu", "4a", 0, 0, 0], ["P", "4c", 0, 0.7398, 0.25]], "relaxed_in": "r²SCAN", "starting_structure": "a measured one from the Crystallography Open Database"}, "ground_state": {"method": "r²SCAN", "program": "dft", "energy_above_hull_meV_per_atom": 0, "magnetic_order": "none"}, "notes_on_the_results": {"notes": ["Without the coupling, neither edge is a threefold level that lies clear of the other bands, so no split-off energy is given.", "The remaining notes are on the crystal's structure and ground state.", "At its size, the gap in r²SCAN is typically 20 to 40% too narrow, by our tests, and can be under half the real one."]}, "run_times": {"this_property": ["r²SCAN+SOC single point with band energies (8 atoms, 96 k-points, with a search for the band edges over many further k-points): 9 s on 16 vCPUs (AMD EPYC)."]}}